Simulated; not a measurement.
{"formula": "ScPO4", "space_group": "I4_1/amd", "property": "point defect", "of": {"defect": "interstitial Sc"}, "method": {"name": "r²SCAN supercell at one k-point, searched from several starting structures in PBEsol, relaxed in VASP, given its energies by single points in our DFT code, corrected for its size, and set against HSE06's band edges", "program": "VASP 6.6.1 for the supercells' structures, with our DFT code for their energies, our DFT code for the band edges and the permittivity, and pydefect 0.10.1 for the correction", "known_error": "This sort of defect wasn't checked systematically, but donors' levels deeper than 0.1 eV were 0.4 eV from measured ones on average, and anion vacancies' 0.6 eV; formation energies were 0.5 eV off for Schottky and Frenkel pairs, nearly all in halides, and a like calculation of neutral oxygen vacancies was 0.8 eV off. All those tests but the oxygen vacancies' had VASP's energies for the supercells, and not our DFT code's. The cells weren't relaxed again in our DFT code, which would usually change the energies only slightly. A capture's relaxation and emission peak are more sensitive to that."}, "notes": ["Charges from +3 to −1 were calculated, in a supercell of 96 atoms whose images lie 11.0 Å apart. There, at one mean-value k-point, away from Γ, VASP relaxed 15 defect structures with PBEsol, and then, with r²SCAN, the best at each charge that the defect held. A relaxation stops, often at its first step in the second functional, once it is predicted to gain under 4 meV more in the first or 8 meV in the second, and that gain is counted. One that runs out of steps may have up to 50 meV left. The size correction (after Kumagai and Oba) uses a static permittivity of 10.2 to 12.7 by axis.", "Where Sc has a partly filled d or f shell, its levels are less sure, since r²SCAN misplaces such a shell.", "The remaining notes are on the crystal's structure and ground state.", "The gap in r²SCAN is typically 20 to 30% too narrow, by our tests."], "caution": "Some of these results are doubtful; see the notes after them.", "structure": {"origin_choice": 2, "cell": {"a": 6.591, "c": 5.793}, "sites": [["Sc", "4a", 0, 0.75, 0.125], ["P", "4b", 0, 0.25, 0.375], ["O", "16h", 0, 0.0698, 0.2065]], "relaxed_in": "r²SCAN", "starting_structure": "a measured one from the Crystallography Open Database"}, "values": {"host_band_gap_eV": 6.7, "stable_charges": [3, 2, 1, 0], "transition_levels": [{"charges": "+3/+2", "above_valence_band_eV": 3.74, "below_conduction_band_eV": 2.96}, {"charges": "+2/+1", "above_valence_band_eV": 4.36, "below_conduction_band_eV": 2.33}, {"charges": "+1/0", "above_valence_band_eV": 4.85, "below_conduction_band_eV": 1.84}], "formation_energy_with_fermi_level_at_valence_band_top_eV": {"+3": -5.85, "+2": -2.12, "+1": 2.24, "0": 7.1}, "formation_energy_with_fermi_level_in_mid_gap_eV": 4.19, "growth_for_these_energies": {"favours_the_defect": "most", "chemical_potentials_from_elements_at_0_K_eV": {"Sc": -4.04}, "in_equilibrium_with": ["elemental P", "solid Sc₂O₃ from the Materials Project"]}, "opposite_growth": {"chemical_potentials_from_elements_at_0_K_eV": {"Sc": -9.37}, "in_equilibrium_with": ["O₂ gas at 1000 K and 1 bar", "solid ScP₃O₉ from the Materials Project"], "adds_to_formation_energy_eV": 5.33}, "unpaired_electrons": {"+3": 0, "+2": 1, "+1": 0, "0": 1}, "capture_of_a_carrier": {"charge_before": 2, "captures": "hole", "zero_phonon_line_eV": 3.74, "relaxation_energy_eV": 0.95, "mean_phonon_energy_meV": 80, "huang_rhys_factor": null, "classical_barrier_to_nonradiative_capture_eV": null, "emission_peak_if_radiative_eV": 2.78, "emission_width_at_300_K_eV": 0.68}}, "ground_state": {"method": "r²SCAN", "program": "our DFT code", "energy_above_hull_meV_per_atom": 0, "magnetic_order": "none"}, "notes_on_the_results": {"notes": ["Aligned by the mean electrostatic potential, HSE06's valence-band top lies 0.81 eV below r²SCAN's, and its conduction-band bottom 0.65 eV above r²SCAN's, whose gap is 5.24 eV with the supercell's settings. Unless it is said below, a deep level stays put while those edges move, so its depth changes by that edge's shift.", "The formation energies and levels are from single points in our DFT code with r²SCAN, at the same k-point, on the structures that VASP relaxed: the perfect cell's and the defect's at charges of +3, +2, +1, 0 and −1. The elements' energies are our DFT code's too, as the chemical potentials are. The structures, the spins, the orbitals that decide which states count and the relaxation that follows a capture are VASP's. So are r²SCAN's own gap and band edges above, and the energy by which the perfect crystal traps a carrier, which therefore compares only roughly with the energies here.", "At a charge of +3, it has 6 O at 2.00 to 2.14 Å. At a charge of +2, with one unpaired electron and 86% of the atoms' spin on two Sc, it has 6 O at 2.03 to 2.40 Å. At a charge of +1, it has 5 O at 1.86 to 2.24 Å, and one P atom has moved 1.2 Å away from it. At a charge of 0, with one unpaired electron and 78% of the atoms' spin on two Sc, it has 6 O at 1.93 to 2.36 Å, and one P atom has moved 1.2 Å away from it.", "From its element at 0 K, whatever else that would form, it costs 4.04 eV less.", "At a charge of +2 the defect can capture a hole from the valence-band top, which frees 3.74 eV. The atoms then move, by 4.2 amu^½ Å in mass-weighted distance, and give 0.95 eV to phonons, so the emission peaks at 2.78 eV. Of that relaxation, 0.34 eV is the correction for the cell's size, mostly for the ions' polarisation beyond it. The motion and its forces are only those within the cell. By the forces that set off that motion, the phonons' mean energy is 80 meV. That makes the band 0.65 eV wide at half its height in the cold, and 0.68 eV at 300 K. The classical barrier to capture and the Huang–Rhys factor are too sensitive to the small forces that were left on the initial structure to be given. Any error in HSE06's gap passes into these energies. Stiff modes rule the phonons' mean energy, and far softer ones the atoms' motion, so a Huang–Rhys factor made from that energy couldn't be trusted. The hole is taken from its band's edge, though by this method it first traps itself in this crystal, by 0.40 eV, which would lower the zero-phonon line by as much. In our tests in GaN, this method's emission peaks were 0.15 to 0.9 eV too low.", "With the Fermi level at the valence-band top, the formation energy is 14.86 eV at a charge of −1. By these runs that charge is never stable, and in a larger cell the defect may not keep it.", "O₂ is taken as no richer than at 1000 K and 1 bar, and all else is at 0 K. With the Fermi level less than 1.95 eV above the valence-band top its energy is below zero, so it would form until it had pushed the Fermi level back.", "The size correction reaches 2.0 eV, so the energy at a charge of +3 is less sure. Each charge's spin was chosen at a k-point that splits degenerate levels, and in PBEsol unless another came close there, so a higher one may be the true one. Only its likeliest places were calculated, so a lower one may have been missed. Only the nearest neighbours are listed, so longer bonds may be left out. HSE06 often makes so wide a gap too narrow, by a few tenths of an eV or, in the widest, by over 2 eV, so levels may lie further from one edge or both than is given, and one just inside the true gap may be missed. The edges' error also passes into the formation energies of charged states, and of those with a shallow or localised carrier."]}, "run_times": {"this_property": ["Our DFT code, r²SCAN single point, 7 runs: from 6 s (12 atoms, 72 k-points) to 70 s (97 atoms, 1 k-point, spin-polarised) on 4 vCPUs (Intel Xeon), summing to 4.4 min.", "Our DFT code, HSE06 single point with band energies (12 atoms, 45 k-points, bands at 3 k-points): 20 s on 16 vCPUs (AMD EPYC).", "Our DFT code, r²SCAN single point with band energies (12 atoms, 192 k-points, bands at 4 k-points): 6 s on 4 vCPUs (AMD EPYC).", "Our DFT code, r²SCAN DFPT Γ-point phonons, permittivity and Born charges with their ground state (12 atoms, 72 k-points, further k-points of its own for the field's response): 12 s on 16 vCPUs (Intel Xeon).", "pydefect, finite-size charge corrections, 17 runs: 2 to 3 s each on 4 vCPUs (AMD EPYC), summing to 47 s.", "Its runs, timed or not, include those on the perfect crystal, and any on an element, but not those behind its hull of competing phases."]}}